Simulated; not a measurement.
{"formula": "TlPt2Se3", "space_group": "P-3m1", "property": "phonon spectrum", "method": {"name": "harmonic phonons by finite displacements in r²SCAN", "program": "The DFT code for the forces and phonopy 4.13 for the interpolation, with our own scripts for the force constants and sums", "known_error": "In our tests of r²SCAN on insulators without moments, the highest optical frequency at Γ, without any longitudinal shift, was typically 1.3% from the measured one (91 crystals) and the entropy at 298 K 1.2% (62), with nine in ten within about 6 and 4%, but one soft polar mode was 30% too low."}, "notes": ["The force constants are from frozen waves at 4 distinct wavevectors, on a superlattice that is at least 12 Å across.", "The LO–TO splitting is from Born charges and ε∞ found by perturbation theory with r²SCAN.", "The optical frequencies at Γ are without the shift of the longitudinal modes.", "The sums over the modes are given whether or not the crystal survives to each temperature, and leave out anharmonicity and thermal expansion.", "An instability between the calculated wavevectors could be missed, as could a weak one to a uniform strain.", "The Debye temperature is that of a Debye spectrum with the same mean frequency, and can lie far from the usual one, which rests on the sound waves.", "The dispersion's lines are in the reciprocal axes of the conventional cell, and run from Γ up to the wave that doubles the primitive cell. A point with * is interpolated, which is least sure for the lowest branches, and can make a real mode imaginary. At ζ = 0 the longitudinal modes have their shift for that direction.", "The vibrations are calculated without spin–orbit coupling, which can shift them with such heavy atoms."], "caution": "The crystal's structure or ground state is in some doubt; see the notes after the results.", "values": {"has_imaginary_modes": false, "highest_frequency_cm-1": 224, "optical_frequencies_at_gamma_cm-1": [48, 48, 49, 49, 63, 64, 71, 71, 96, 96, 97, 98, 124, 156, 156, 164, 164, 173, 173, 178, 190, 199, 199, 207, 207, 211, 211, 213, 218, 218, 219, 219, 222], "highest_longitudinal_frequency_at_gamma_cm-1": 224, "frequencies_at_zone_boundary_cm-1": {"A": [20, 20, 28, 46, 46, 47, 47, 56, 69, 69, 70, 94, 94, 95, 96, 128, 157, 157, 164, 164, 173, 173, 179, 188, 199, 199, 207, 207, 210, 211, 213, 217, 217, 222, 222, 223], "L": [30, 33, 40, 47, 47, 50, 51, 52, 60, 61, 79, 82, 88, 96, 96, 117, 120, 142, 175, 184, 185, 188, 192, 198, 200, 201, 201, 207, 209, 211, 213, 214, 215, 217, 220, 221], "M": [35, 36, 37, 46, 47, 50, 52, 54, 60, 62, 78, 81, 88, 94, 96, 116, 119, 142, 175, 184, 184, 188, 192, 198, 200, 200, 201, 206, 209, 212, 212, 215, 215, 216, 220, 221]}, "dispersion_cm-1": {"(ζ, 0, 0)": {"ζ = 0": [0, 0, 0, 48, 49, 49, 50, 63, 64, 71, 72, 96, 97, 98, 98, 124, 156, 156, 164, 164, 173, 173, 178, 190, 199, 199, 207, 207, 211, 211, 213, 218, 218, 219, 222, 224], "ζ = 1/4*": [16, 23, 37, 47, 49, 50, 51, 60, 62, 65, 72, 88, 88, 96, 99, 116, 141, 148, 170, 175, 178, 180, 184, 194, 198, 199, 208, 208, 209, 214, 214, 215, 217, 218, 218, 224], "ζ = 1/2": [35, 36, 37, 46, 47, 50, 52, 54, 60, 62, 78, 81, 88, 94, 96, 116, 119, 142, 175, 184, 184, 188, 192, 198, 200, 200, 201, 206, 209, 212, 212, 215, 215, 216, 220, 221]}, "(ζ, ζ, 0)": {"ζ = 0": [0, 0, 0, 48, 49, 49, 50, 63, 64, 71, 72, 96, 97, 98, 98, 124, 156, 156, 164, 164, 173, 173, 178, 190, 199, 199, 207, 207, 211, 211, 213, 218, 218, 219, 222, 224], "ζ = 1/3*": [28, 36, 36, 41, 51, 52, 52, 62, 62, 72, 72, 76, 83, 92, 102, 102, 132, 132, 180, 180, 189, 191, 191, 199, 199, 199, 206, 206, 207, 210, 214, 215, 215, 217, 217, 221], "ζ = 1/2": [35, 36, 37, 46, 47, 50, 52, 54, 60, 62, 78, 81, 88, 94, 96, 116, 119, 142, 175, 184, 184, 188, 192, 198, 200, 200, 201, 206, 209, 212, 212, 215, 215, 216, 220, 221]}, "(0, 0, ζ)": {"ζ = 0": [0, 0, 0, 48, 48, 49, 49, 64, 70, 71, 71, 96, 96, 97, 98, 127, 156, 156, 164, 164, 173, 173, 178, 190, 199, 199, 207, 207, 211, 211, 213, 218, 218, 219, 219, 222], "ζ = 1/4*": [14, 14, 19, 47, 47, 48, 48, 59, 70, 70, 71, 95, 95, 96, 97, 127, 157, 157, 164, 164, 173, 173, 178, 189, 199, 199, 207, 207, 211, 212, 212, 218, 218, 220, 220, 223], "ζ = 1/2": [20, 20, 28, 46, 46, 47, 47, 56, 69, 69, 70, 94, 94, 95, 96, 128, 157, 157, 164, 164, 173, 173, 179, 188, 199, 199, 207, 207, 210, 211, 213, 217, 217, 222, 222, 223]}}, "density_of_states": {"bin_width_cm-1": 20, "percent_of_modes": [1, 6, 15, 8, 10, 4, 3, 3, 6, 16, 25, 3]}, "mean_frequency_cm-1": 137, "mean_frequency_by_element_cm-1": {"Tl": 52, "Pt": 123, "Se": 175}, "debye_temperature_of_the_mean_frequency_K": 263, "widest_gap_cm-1": 7, "branch_groups": [{"branches": 18, "range_cm-1": [0, 157], "kinetic_energy_percent": {"Pt": 46, "Tl": 33, "Se": 21}}, {"branches": 18, "range_cm-1": [164, 224], "kinetic_energy_percent": {"Se": 79, "Pt": 21}}], "zero_point_energy_meV_per_atom": 25.5, "vibrational_free_energy_meV_per_atom": {"50 K": 24, "100 K": 18, "200 K": -8, "298 K": -45, "600 K": -201, "1000 K": -468}, "vibrational_entropy_J_per_K_mol_atoms": {"50 K": 7.3, "100 K": 17.0, "200 K": 31.2, "298 K": 40.5, "600 K": 57.5, "1000 K": 70.2}, "isochoric_heat_capacity_J_per_K_mol_atoms": {"50 K": 10.0, "100 K": 17.7, "200 K": 22.6, "298 K": 23.8, "600 K": 24.7, "1000 K": 24.8}, "isochoric_specific_heat_at_298_K_J_per_g_K": 0.172, "mean_on_site_force_constant_N_per_m": {"Tl": 36, "Pt": 223, "Se": 156}, "rms_displacement_along_one_axis_at_298_K_Å": {"Tl": 0.138, "Pt": 0.102, "Se": 0.108}, "rms_displacement_along_one_axis_at_0_K_Å": {"Tl": 0.042, "Pt": 0.033, "Se": 0.04}, "rms_displacement_by_axis_at_298_K_Å": {"Tl": {"c": 0.13, "perpendicular to c": 0.142}, "Pt": {"c": 0.132, "perpendicular to c": 0.084}, "Se": {"c": 0.129, "perpendicular to c": 0.095}}}, "structure": {"cell": {"a": 7.465, "c": 6.019}, "sites": [["Tl", "2d", "1/3", "2/3", 0.3448], ["Pt", "1a", 0, 0, 0], ["Pt", "3e", 0.5, 0, 0], ["Se", "6i", 0.1695, 0.8305, 0.7916]], "relaxed_in": "r²SCAN", "starting_structure": "a calculated one from the Materials Project"}, "ground_state": {"method": "r²SCAN", "program": "dft", "energy_above_hull_meV_per_atom": 0, "magnetic_order": "none"}, "notes_on_the_results": {"notes": ["The zone's boundary is listed only where a wave doubles the cell. The softest mode there has 50% of its kinetic energy on Pt, 29% on Se and 22% on Tl, and moves the atoms mostly perpendicular to c.", "The remaining notes are on the crystal's structure and ground state.", "Without spin–orbit coupling, a narrow gap in r²SCAN of a compound of Sb, Te, Hg or Tl can be too wide as well as too narrow."]}, "run_times": {"this_property": ["r²SCAN single point, 41 runs: from 20 s (12 atoms, 216 k-points) to 78 s (24 atoms, 108 k-points) on 16 vCPUs (AMD EPYC), summing to 37 min.", "r²SCAN DFPT permittivity and Born charges with their ground state (12 atoms, 5×5×5 k-mesh, 175-point k-mesh for the density and further k-points of its own for the field's response): 1.8 min on 16 vCPUs (AMD EPYC).", "phonopy, phonon spectrum and thermal properties from given force constants (12 atoms): 3 s on 4 vCPUs (AMD EPYC).", "phonopy, phonon density of states from given force constants (12 atoms): 3 s on 4 vCPUs (AMD EPYC).", "phonopy, phonon dispersion from given force constants (12 atoms): 2 s on 4 vCPUs (AMD EPYC).", "Together these used 10 vCPU-hours."]}}